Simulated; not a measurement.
{"material": "MgCo6Ge6", "space_group": "P6/mmm (191)", "method": "Plane-wave PAW DFT in our DFT code, on a perfect, fully ordered crystal, which may really be disordered, or stable only at another pressure or temperature. The main method, r²SCAN, relaxed it at 0 K within its space group, and searched its primitive cell for a lower electronic or magnetic state. Its Fermi surface is in r²SCAN, PBEsol, LAK (the meta-GGA of Lebeda, Aschebrock and Kümmel), HSE06 and r²SCAN with spin–orbit coupling, all from that structure and any moments, with no further search. Spin–orbit coupling is left out unless it's named. The interpolated bands were cut into sheets at a row of energies, for a thermal mean at 295 K, and Chambers's formula was summed over the electrons' semiclassical orbits on them, without magnetic breakdown. Except in any section on phonons, the scattering isn't calculated. Every state is assumed to have either the same mean free path λ or the same relaxation time, whose size then cancels from the weak-field Hall coefficient. In r²SCAN, PBEsol, LAK, HSE06 and r²SCAN with spin–orbit coupling the sheets are the program's coarser ones, since the run with the usual ones failed. The Hall tensors for assumed scattering in r²SCAN, PBEsol, LAK, HSE06 and r²SCAN with spin–orbit coupling, at 295 K, and any bands' parts of them, come instead from further runs, in which our own code summed the weak-field limit of Chambers's formula over the sheets' triangles, with no orbits. Those sheets were cut at the usual accuracy.", "definitions": "The Hall tensor R is that of E = (R B) × J, and is negative for electrons. Its mean is a third of its trace. The Hall density is 1/|eR|, from that mean, and counts the carriers only for a single round pocket. ρλ is the resistivity times an equal path, and its mean is that of the mean conductivity. The Hall mobility is the size of the mean R over the mean resistivity, so in an anisotropic metal it mixes directions. It's left out where the anisotropy is extreme, or puts it above the mobility for every choice of axes. The ballistic conductance is per area of the named plane. x lies along a, y in the plane of a and b, and z at right angles to both.", "tests": "Our tests, as shares of a Hall tensor's largest component (or of 0.5e-10 m³/C, if that is more), for assumed scattering: in the main method, finer meshes and sheets moved about 4,000 metals' tensors at 0 K by a median 0.3%, about one in 100 by over 10%, and the worst by 56%. Our own sum over the triangles stands in for the orbits where the usual sheets failed, where ρλ differs over tenfold between directions, or where the tensors at 0 and 295 K lie very far apart. In PBEsol, VASP with BoltzTraP2 repeated 131 cells of up to 8 atoms within a median 2.5% for equal paths and 5% for equal times, though a tenth were over about 20% off, and the worst 73%. The finer settings moved the mean transverse magnetoresistance at 100 T nm by a median 0.3% of itself and up to 20%, where it's over 0.001%. HSE06's k-mesh is twice as coarse as the others', and neither it nor the phonons' meshes were tested.", "lab_check": "Our Hall coefficients missed their lab check, which was fixed beforehand for equal paths. In 15 nonmagnetic compounds at room temperature, two of them silicides and none an aluminide, the main method's differed from the measured ones by a median 59%, with one sign wrong, and 5 of 14 elements' signs were wrong too. For equal times the compounds' differed by 57%, with no sign wrong. With the phonons' own scattering they differed by 39%, with no sign wrong, in the 14 that gave a value. Most of the measurements are of films or were read off figures, and three doubtful ones were left out. Other studies of three of our worst misses, which we looked for only afterwards, differ from those used by up to tenfold and lie nearer to ours, so these figures may overstate our errors up to twofold.", "series": ["Crystals in P6/mmm with 6 Co, 2+2+2 Ge and 1 X in the primitive cell: Hall coefficients"], "doubts": ["Some of these results are doubtful; see the notes after them."], "with_the_phonons'_scattering": "Its phonons weren't calculated, so its stability is unchecked too.", "Hall_coefficient_at_295_K_for_assumed_scattering_1e-10_m3_C": {"r²SCAN": {"equal_mean_free_paths": {"field along a": 3.12, "field along c": -8.78, "mean": -0.849}, "equal_relaxation_times": {"field along a": 1.69, "field along c": -11.2, "mean": -2.61}}, "PBEsol": {"equal_mean_free_paths": {"field along a": 1.43, "field along c": -8.14, "mean": -1.76}, "equal_relaxation_times": {"field along a": 0.901, "field along c": -12.2, "mean": -3.47}}, "LAK": {"equal_mean_free_paths": {"field along a": 4.31, "field along c": -9.16, "mean": -0.179}, "equal_relaxation_times": {"field along a": 2.17, "field along c": -10.1, "mean": -1.92}}, "HSE06": {"equal_mean_free_paths": {"field along a": 6.18, "field along c": -6.63, "mean": 1.91}, "equal_relaxation_times": {"field along a": 3.17, "field along c": -9.17, "mean": -0.946}}, "r²SCAN with spin–orbit coupling": {"equal_mean_free_paths": {"field along a": 3.19, "field along c": -9.2, "mean": -0.942}, "equal_relaxation_times": {"field along a": 1.72, "field along c": -11.8, "mean": -2.78}}}, "its_mean_for_equal_paths": {"sign": "The methods disagree on its sign.", "range_across_methods_1e-10_m3_C": 3.67, "as_percent_of_their_mean_size": 330.0, "equal_times_give_the_opposite_sign_in": ["HSE06"]}, "from_that_mean": {"PBEsol": {"sign": "as of electrons", "Hall_density_1e22_per_cm3": 3.54, "Hall_density_per_atom": 0.453, "Hall_mobility_for_each_nm_of_path_cm2_V_s": 1.04}, "r²SCAN with spin–orbit coupling": {"sign": "as of electrons", "Hall_density_1e22_per_cm3": 6.63, "Hall_density_per_atom": 0.846, "Hall_mobility_for_each_nm_of_path_cm2_V_s": 0.568}}, "by_band_in_r²SCAN_for_equal_paths": {"about": "The bands near the Fermi level, upwards in energy, but for those with next to no part. Two that a screw axis sticks together on a face of the zone count as one.", "bands": [{"percent_of_the_conductivity": 0.6, "part_of_the_mean_Hall_coefficient_1e-10_m3_C": 0.502}, {"percent_of_the_conductivity": 62.1, "part_of_the_mean_Hall_coefficient_1e-10_m3_C": 4.66}, {"percent_of_the_conductivity": 37.4, "part_of_the_mean_Hall_coefficient_1e-10_m3_C": -6.02}]}, "magnetoresistance": {"about": "The rise of the resistivity in a field, in % and to no finer than 0.001, for equal paths. It depends only on the field times the path. A mean is over fields and currents along x, y and z. These values have no lab check.", "transverse_mean": {"r²SCAN": {"100 T nm": 2.1, "1000 T nm": 35.0}, "PBEsol": {"100 T nm": 2.5, "1000 T nm": 38.0}, "LAK": {"100 T nm": 1.9, "1000 T nm": 32.0}, "HSE06": {"100 T nm": 1.7, "1000 T nm": 35.0}, "r²SCAN with spin–orbit coupling": {"100 T nm": 2.0, "1000 T nm": 34.0}}, "longitudinal_mean": {"r²SCAN": {"100 T nm": 1.2, "1000 T nm": 17.0}, "PBEsol": {"100 T nm": 1.6, "1000 T nm": 20.0}, "LAK": {"100 T nm": 1.0, "1000 T nm": 15.0}, "HSE06": {"100 T nm": 0.94, "1000 T nm": 16.0}, "r²SCAN with spin–orbit coupling": {"100 T nm": 1.2, "1000 T nm": 17.0}}, "in_r²SCAN_at_100_T_nm": {"field along x": {"current along x": 1.6, "current along y": 3.1, "current along z": 2.7}, "field along y": {"current along x": 3.1, "current along y": 1.7, "current along z": 2.7}, "field along z": {"current along x": 0.44, "current along y": 0.44, "current along z": 0.25}}}, "Fermi_surface": {"r²SCAN": {"rho_lambda_1e-16_ohm_m2": {"along a": 55.4, "along c": 6.87, "mean": 16.5}, "mean_speed_1e5_m_s": 5.19, "ballistic_conductance_1e15_S_m2": {"(0001)": 0.788, "(10-10)": 0.192, "(11-20)": 0.196, "(10-11)": 0.44}}, "PBEsol": {"rho_lambda_1e-16_ohm_m2": {"along a": 51.9, "along c": 7.26, "mean": 17.0}, "mean_speed_1e5_m_s": 4.69, "ballistic_conductance_1e15_S_m2": {"(0001)": 0.753, "(10-10)": 0.198, "(11-20)": 0.202, "(10-11)": 0.427}}, "LAK": {"rho_lambda_1e-16_ohm_m2": {"along a": 56.1, "along c": 6.72, "mean": 16.3}, "mean_speed_1e5_m_s": 5.35, "ballistic_conductance_1e15_S_m2": {"(0001)": 0.804, "(10-10)": 0.191, "(11-20)": 0.195, "(10-11)": 0.447}}, "HSE06": {"rho_lambda_1e-16_ohm_m2": {"along a": 48.9, "along c": 7.48, "mean": 17.2}, "mean_speed_1e5_m_s": 7.19, "ballistic_conductance_1e15_S_m2": {"(0001)": 0.732, "(10-10)": 0.206, "(11-20)": 0.206, "(10-11)": 0.424}}, "r²SCAN with spin–orbit coupling": {"rho_lambda_1e-16_ohm_m2": {"along a": 55.8, "along c": 6.89, "mean": 16.6}, "mean_speed_1e5_m_s": 5.13, "ballistic_conductance_1e15_S_m2": {"(0001)": 0.786, "(10-10)": 0.189, "(11-20)": 0.193, "(10-11)": 0.438}}}, "at_0_K": {"Hall_coefficient_1e-10_m3_C": {"r²SCAN": {"equal_mean_free_paths": {"field along a": 6.35, "field along c": -3.65, "mean": 3.02}, "equal_relaxation_times": {"field along a": 1.98, "field along c": -9.65, "mean": -1.9}}}, "largest_change_of_a_component_with_finer_meshes_and_sheets_in_r²SCAN": {"equal_mean_free_paths": {"1e-10_m3_C": 0.27, "percent_of_the_largest_component": 4.2}, "equal_relaxation_times": {"1e-10_m3_C": 0.008, "percent_of_the_largest_component": 0.1}}}, "copper_calculated_likewise": {"Hall_coefficient_at_295_K_1e-10_m3_C": {"with_the_phonons'_scattering": {"r²SCAN": -0.399, "PBEsol": -0.389, "RPBE": -0.477}, "equal_mean_free_paths": {"r²SCAN": -0.357, "PBEsol": -0.358, "LAK": -0.35, "HSE06": -0.375}, "equal_relaxation_times": {"r²SCAN": -0.452, "PBEsol": -0.453, "LAK": -0.444, "HSE06": -0.472}}, "transverse_magnetoresistance_at_100_T_nm_percent": {"r²SCAN": 0.027, "PBEsol": 0.027, "LAK": 0.027, "HSE06": 0.028}}, "structure_in_r²SCAN": {"conventional_cell": {"lengths_A": [5.0152, 5.0152, 7.621], "angles_deg": [90.0, 90.0, 120.0]}, "primitive_vectors_A": [[5.0152, 0.0, 0.0], [-2.5076, 4.3433, 0.0], [0.0, 0.0, 7.621]], "fractional_sites": [["Mg", 0.0, 0.0, 0.0], ["Co", 0.5, 0.0, 0.2502], ["Co", 0.0, 0.5, 0.2502], ["Co", 0.5, 0.5, 0.2502], ["Co", 0.0, 0.5, 0.7498], ["Co", 0.5, 0.0, 0.7498], ["Co", 0.5, 0.5, 0.7498], ["Ge", 0.3333, 0.6667, 0.0], ["Ge", 0.6667, 0.3333, 0.0], ["Ge", 0.3333, 0.6667, 0.5], ["Ge", 0.6667, 0.3333, 0.5], ["Ge", 0.0, 0.0, 0.3372], ["Ge", 0.0, 0.0, 0.6628]]}, "notes_on_the_results": {"doubts": ["In HSE06 the program warned of a possible lower state, with a gap or unpaired spins, though true metals can get that warning too. None was searched for.", "In r²SCAN its bands' parts of the mean Hall coefficient for equal paths nearly cancel, so unequal scattering could change even its sign.", "In r²SCAN its ρλ differs 8.1-fold between directions, so a polycrystal's Hall coefficient can lie far from this mean."]}, "run_times": ["r²SCAN relaxation of the crystal, with a search for lower electronic states, in our DFT code (13 atoms): 161 s on 32 vCPUs (Intel Xeon).", "r²SCAN Fermi sheets at 295 K, with their orbits in a magnetic field, in our DFT code, in which at least one calculation stopped for want of memory: 62 s on 16 vCPUs (AMD EPYC).", "r²SCAN Fermi sheets at 295 K, with their orbits in a magnetic field, in our DFT code (13 atoms): 278 s on 16 vCPUs (Intel Xeon).", "r²SCAN Fermi sheets at 0 K, with their orbits in a magnetic field, in our DFT code, 2 runs (13 atoms): 30 to 59 s each on 16 vCPUs (AMD EPYC).", "PBEsol Fermi sheets at 295 K, with their orbits in a magnetic field, in our DFT code, in which at least one calculation stopped for want of memory: 118 s on 16 vCPUs (Intel Xeon).", "PBEsol Fermi sheets at 295 K, with their orbits in a magnetic field, in our DFT code (13 atoms): 115 s on 16 vCPUs (Intel Xeon).", "LAK Fermi sheets at 295 K, with their orbits in a magnetic field, in our DFT code, in which at least one calculation stopped for want of memory: 123 s on 16 vCPUs (Intel Xeon).", "LAK Fermi sheets at 295 K, with their orbits in a magnetic field, in our DFT code (13 atoms): 181 s on 16 vCPUs (Intel Xeon).", "HSE06 Fermi sheets at 295 K, with their orbits in a magnetic field, in our DFT code, in which at least one calculation stopped for want of memory: 133 s on 16 vCPUs (AMD EPYC).", "HSE06 Fermi sheets at 295 K, with their orbits in a magnetic field, in our DFT code (13 atoms): 139 s on 16 vCPUs (Intel Xeon).", "r²SCAN with spin–orbit coupling Fermi sheets at 295 K, with their orbits in a magnetic field, in our DFT code, in which at least one calculation stopped for want of memory: 278 s on 16 vCPUs (Intel Xeon).", "r²SCAN with spin–orbit coupling Fermi sheets at 295 K, with their orbits in a magnetic field, in our DFT code (13 atoms): 172 s on 16 vCPUs (Intel Xeon).", "r²SCAN Fermi sheets at 295 K, for the sum over their triangles, in our DFT code, in which at least one calculation stopped for want of memory: 104 s on 16 vCPUs (AMD EPYC).", "r²SCAN Fermi sheets at 295 K, for the sum over their triangles, in our DFT code (13 atoms): 225 s on 32 vCPUs (AMD EPYC).", "PBEsol Fermi sheets at 295 K, for the sum over their triangles, in our DFT code, in which at least one calculation stopped for want of memory: 172 s on 16 vCPUs (Intel Xeon).", "PBEsol Fermi sheets at 295 K, for the sum over their triangles, in our DFT code (13 atoms): 154 s on 32 vCPUs (AMD EPYC).", "LAK Fermi sheets at 295 K, for the sum over their triangles, in our DFT code, in which at least one calculation stopped for want of memory: 130 s on 16 vCPUs (Intel Xeon).", "LAK Fermi sheets at 295 K, for the sum over their triangles, in our DFT code (13 atoms): 407 s on 32 vCPUs (Intel Xeon).", "HSE06 Fermi sheets at 295 K, for the sum over their triangles, in our DFT code (13 atoms): 666 s on 16 vCPUs (Intel Xeon).", "r²SCAN with spin–orbit coupling Fermi sheets at 295 K, for the sum over their triangles, in our DFT code, in which at least one calculation stopped for want of memory: 440 s on 16 vCPUs (Intel Xeon).", "r²SCAN with spin–orbit coupling Fermi sheets at 295 K, for the sum over their triangles, in our DFT code (13 atoms): 473 s on 32 vCPUs (AMD EPYC)."]}